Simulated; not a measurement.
{"formula": "Sr2ZrNbO6", "space_group": "P4/mmm", "property": "magnetic ground state among collinear orders", "method": {"name": "r²SCAN", "program": "dft", "known_error": "On oxides and halides that come out as metals without a U in our tests, it told rightly whether a magnet has a net moment or is an antiferromagnet in 25 of 44, and gave moments to 32 of 38 that have no magnetic order. Its competing phases and elements may have used any of our builds. Put on one zero, their energies agreed within 0.13 meV per atom in nine of ten, but about one magnetic run in fifty ended in another state."}, "notes": ["The moments are spins alone, and a site's is that within a sphere whose radius is about 0.4 of its atom's shortest bond.", "Without a U, r²SCAN can turn an insulating oxide or halide with moments into a metal.", "r²SCAN can give a metal moments that are too large, or that the real one lacks, and can choose the wrong order."], "caution": "Some of these results are doubtful; see the notes after them.", "structure": {"cell": {"a": 4.092, "c": 8.201}, "sites": [["Sr", "2g", 0, 0, 0.2533], ["Zr", "1c", 0.5, 0.5, 0], ["Nb", "1d", 0.5, 0.5, 0.5], ["O", "2e", 0, 0.5, 0.5], ["O", "2f", 0, 0.5, 0], ["O", "2h", 0.5, 0.5, 0.2546]], "relaxed_in": "r²SCAN", "starting_structure": "a calculated one from the Alexandria database"}, "values": {"magnetic_order": "antiferromagnetic", "kind_of_order_is_decided_in_this_method": true, "net_moment_μB_per_formula_unit": 0.0, "site_moments_μB": {"Nb": [0.27, -0.27]}, "list_of_orders": [{"order": "the ground state's order (spins opposed in none of the Nb–Nb pairs at 4.10 Å and all at 8.18 Å)", "energy_meV_per_magnetic_atom": -18.0}, {"order": "spins opposed in half of the Nb–Nb pairs at 4.10 Å and all at 8.18 Å", "energy_meV_per_magnetic_atom": -13.8}, {"order": "parallel spins", "energy_meV_per_magnetic_atom": -12.8}, {"order": "no moments", "energy_meV_per_magnetic_atom": 0}]}, "ground_state": {"method": "r²SCAN", "program": "dft", "energy_above_hull_meV_per_atom": 47}, "notes_on_the_results": {"notes": ["By their coarse meshes of k-points, the list's energies can be several meV off.", "Spins are parallel out to 8.18 Å, and opposed in all of the Nb–Nb pairs at 8.20 Å and in half at 9.16 Å. The spins form alternating (001) layers, 8.2 Å apart. The pairs that O bridges at over 140° are Nb–O–Nb at 4.09 Å (180°), all parallel.", "This is the lowest state found from ten collinear starts. The list's distances and energies, per Nb, are from rougher runs with fewer k-points, on the structure relaxed from parallel spins. With the two compared states relaxed and with the full k-points, this state lies 18.3 meV per Nb below the state without moments."]}}